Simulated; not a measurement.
{"material": "amorphous Sn₄₈Zn₃₄W₁₈ oxide", "family": "amorphous oxide semiconductors", "design": {"base": "Sn", "second": "W", "second_percent": 18, "third": "Zn", "third_percent": 34, "fourth": null, "fourth_percent": 0}, "nominal_atomic_percent": {"O": 64.79, "Sn": 16.9, "W": 6.34, "Zn": 11.97}, "method": "One cell of this glass, which learned potentials quenched from the melt and DFT then relaxed. One cell's values scatter about the glass's. Springs kept the hot anions from pairing. So fast a quench leaves more disorder than a real glass has, and the composition may really crystallise or unmix. VASP then calculated the cells in r²SCAN+rVV10 at one k-point, without spin. A cell counts as relaxed if no force is over 0.15 eV/Å. A learned potential proposes how the ions follow a strain or a field, and directions in which it slides are pinned. That can leave one cell's modulus a fifth too high. The moduli are Voigt's averages, an upper bound. Neighbours are counted within 1.32 times the cation's usual distance to its three nearest anions, and their means are over the cations. The mean bond length averages each kind of bond's median. The formation energy is from the elements' crystals and molecules, whose runs had their own cutoff and k-meshes, with no correction. The electrons' responses are plain r²SCAN's. The spectrum is of independent electrons on a finer mesh, with the empty bands raised by HSE06's shift. Tauc's line is fitted where α is 30,000 to 200,000 per cm, and no gap is given where it ends well below the cells' lowest transitions. The index is at 633 nm, from ε∞ in a finite field, with that spectrum's dispersion.", "check_against_measurements": {"summary": "Against measurements on dense films and bulk glasses of oxides and oxynitrides, this method's mean error, and its root-mean-square error in a change, were: density 1% low and 5% (45 cases); Young's modulus 18% low and 21% (29 cases); index 1% high and 3% (34 cases); dielectric constant κ 3% low and 37% (76 cases); Tauc gap 13% low and 23% (31 cases, and 1 with no value). Over amorphous materials of all sorts, they were 1% high and 2% for 50 bond lengths, and 1% high and 13% for 53 coordination numbers. No formation energy or thermal conductivity was compared.", "properties": {"density": {"bar": "met", "least_change_taken_as_resolved": "12%"}, "Young's modulus": {"bar": "missed, with an error in a change of 21% (23% among films), against a bar of 11% and 64% for predicting no change", "least_change_taken_as_resolved": "26%"}, "refractive index": {"bar": "missed, with an error in a change of 4.1% among films, against a bar of 3.5% and 19% for predicting no change", "least_change_taken_as_resolved": "7%"}, "dielectric constant κ": {"bar": "missed, with an error in a change of 37% (45% among films), against a bar of 15% and 90% for predicting no change", "least_change_taken_as_resolved": "57%"}, "mean bond length": {"bar": "missed, with an error in a change of 2.7% among films, against a bar of 2% and 22% for predicting no change", "least_change_taken_as_resolved": "4%"}, "mean coordination number": {"bar": "missed, with an error in a change of 13% (15% among films), against a bar of 10% and 69% for predicting no change", "least_change_taken_as_resolved": "17%"}}}, "atoms_in_the_cell": {"O": 67, "Sn": 17, "W": 7, "Zn": 12}, "density_g_per_cm3": 6.319, "youngs_modulus_gpa": 75.603, "mean_coordination": 5.167, "mean_bond_length_angstrom": 2.006, "formation_energy_ev_per_atom": -1.83, "bulk_modulus_gpa": 82.341, "shear_modulus_gpa": 28.064, "failures": [], "structure_from_the_learned_potential": {"cubic_cell_side_angstrom": 11.126, "positions_angstrom": {"O": [[3.611, 6.973, 0.933], [1.804, 5.113, 2.724], [10.676, 5.61, 9.483], [3.296, 2.258, 8.864], [2.601, 4.172, 11.09], [9.766, 6.405, 7.087], [7.132, 5.781, 7.663], [9.1, 3.769, 8.326], [6.298, 10.111, 11.103], [5.448, 3.364, 6.615], [10.405, 5.403, 3.753], [8.446, 0.849, 1.669], [6.524, 7.547, 0.306], [4.938, 6.797, 9.481], [7.814, 5.308, 10.682], [9.923, 9.282, 3.671], [0.484, 10.541, 1.782], [5.002, 8.77, 5.771], [7.559, 7.82, 5.271], [8.66, 1.429, 4.574], [0.224, 10.949, 5.158], [2.717, 9.551, 4.55], [7.858, 9.355, 2.072], [4.163, 2.955, 1.701], [3.445, 3.61, 4.504], [2.796, 10.037, 7.255], [1.539, 8.82, 10.74], [7.427, 1.891, 7.455], [0.171, 3.119, 5.133], [10.909, 9.034, 8.644], [9.056, 7.577, 9.741], [5.335, 0.448, 2.283], [9.385, 10.06, 10.901], [1.289, 5.435, 6.138], [10.388, 4.596, 0.892], [4.012, 9.676, 9.973], [5.207, 4.162, 9.874], [5.537, 10.827, 7.114], [5.873, 5.319, 4.556], [7.994, 0.192, 9.104], [2.199, 1.407, 3.232], [0.825, 3.398, 8.781], [0.225, 2.301, 0.088], [5.372, 1.318, 10.366], [1.94, 1.639, 6.61], [1.329, 0.35, 9.223], [1.418, 7.132, 8.368], [10.707, 2.217, 2.614], [8.621, 2.238, 10.472], [2.891, 1.031, 0.389], [4.135, 0.661, 5.044], [6.086, 2.311, 4.025], [7.349, 10.263, 4.457], [8.738, 9.972, 6.788], [8.284, 3.504, 2.524], [3.377, 9.641, 1.598], [5.584, 8.221, 3.161], [7.828, 6.635, 2.729], [10.315, 1.346, 7.94], [1.099, 6.417, 0.29], [7.085, 8.778, 8.418], [4.007, 5.675, 6.711], [0.548, 8.052, 5.713], [8.269, 4.195, 5.256], [10.107, 7.636, 1.18], [1.33, 7.88, 2.573], [5.415, 5.189, 1.72]], "Sn": [[0.05, 7.537, 10.016], [0.707, 4.331, 10.58], [8.703, 5.683, 8.88], [9.435, 10.712, 5.063], [4.542, 10.936, 0.445], [5.816, 5.704, 11.017], [6.793, 9.398, 6.469], [9.847, 9.648, 1.659], [0.122, 6.079, 2.111], [9.695, 3.478, 4.062], [9.49, 2.724, 1.084], [3.996, 2.765, 10.749], [5.718, 8.585, 9.906], [4.162, 1.844, 3.362], [9.019, 9.551, 8.907], [7.154, 0.822, 3.193], [1.174, 1.247, 1.531]], "W": [[0.448, 6.771, 6.885], [4.647, 4.514, 5.552], [2.417, 8.218, 1.145], [8.847, 2.023, 8.6], [3.793, 10.154, 5.805], [1.638, 1.839, 8.32], [7.261, 8.214, 3.389]], "Zn": [[8.364, 7.007, 0.549], [0.829, 9.292, 4.185], [5.958, 0.813, 8.568], [8.004, 5.978, 5.908], [7.151, 2.695, 5.725], [3.45, 4.853, 1.811], [6.884, 4.808, 2.884], [7.799, 0.173, 11.086], [1.089, 1.473, 4.866], [5.308, 5.359, 8.217], [2.203, 9.756, 9.069], [1.348, 4.483, 4.453]]}}, "structure_relaxed_by_dft": {"cubic_cell_side_angstrom": 11.07, "positions_angstrom": {"O": [[3.614, 6.986, 0.943], [1.814, 5.111, 2.821], [10.896, 5.916, 9.212], [3.293, 2.15, 8.784], [2.647, 4.247, 10.975], [9.579, 6.491, 7.139], [7.137, 5.488, 7.648], [9.343, 3.756, 8.796], [6.312, 10.03, 10.956], [5.349, 3.055, 6.544], [10.318, 5.357, 3.662], [8.522, 0.541, 1.768], [6.43, 7.43, 0.386], [4.964, 6.638, 9.452], [7.834, 5.218, 10.706], [9.807, 9.234, 3.647], [0.435, 10.525, 1.773], [4.968, 8.685, 5.841], [7.511, 7.75, 5.268], [8.581, 1.445, 4.563], [0.221, 10.968, 5.055], [2.657, 9.431, 4.592], [7.77, 9.099, 1.977], [4.067, 2.944, 1.628], [3.308, 3.473, 4.49], [2.957, 10.22, 7.251], [1.452, 8.893, 10.762], [7.593, 2.157, 7.433], [0.09, 3.134, 5.125], [10.733, 8.742, 8.522], [8.863, 7.524, 9.827], [5.346, 0.479, 2.168], [9.455, 9.946, 10.755], [1.122, 5.641, 6.259], [10.401, 4.734, 0.68], [3.951, 9.458, 9.995], [5.264, 4.026, 9.858], [5.681, 10.923, 6.925], [5.634, 5.243, 4.678], [8.022, 0.216, 8.967], [2.179, 1.345, 3.134], [0.946, 3.419, 8.635], [0.282, 2.374, 11.035], [5.353, 1.276, 10.274], [1.954, 1.622, 6.506], [1.323, 0.209, 9.065], [1.768, 7.578, 8.155], [10.68, 2.308, 2.479], [8.505, 2.04, 10.538], [2.87, 1.0, 0.305], [4.227, 0.597, 4.865], [6.059, 2.382, 3.871], [7.294, 10.183, 4.381], [8.717, 9.908, 6.737], [8.239, 3.394, 2.38], [3.377, 9.672, 1.648], [5.491, 8.114, 3.207], [7.742, 6.479, 2.782], [10.391, 1.403, 7.881], [1.149, 6.485, 0.323], [6.997, 8.697, 8.343], [3.811, 5.332, 6.902], [0.308, 8.176, 5.771], [8.089, 4.236, 4.988], [10.058, 7.65, 1.206], [1.344, 7.886, 2.596], [5.398, 5.108, 1.808]], "Sn": [[10.923, 7.697, 10.288], [0.817, 4.484, 10.325], [8.702, 5.688, 8.873], [9.391, 10.667, 5.027], [4.531, 10.84, 0.379], [5.821, 5.561, 11.031], [6.779, 9.342, 6.4], [9.68, 9.759, 1.68], [0.196, 6.078, 2.107], [9.615, 3.425, 3.958], [9.532, 2.911, 0.921], [3.94, 2.723, 10.65], [5.683, 8.427, 9.892], [4.122, 1.838, 3.263], [8.896, 9.448, 8.82], [7.109, 0.81, 3.151], [1.16, 1.252, 1.426]], "W": [[0.401, 7.029, 7.089], [4.477, 4.299, 5.629], [2.426, 8.242, 1.156], [8.911, 2.007, 8.616], [3.814, 10.109, 5.727], [1.611, 1.749, 8.22], [7.182, 8.094, 3.388]], "Zn": [[8.266, 6.919, 0.73], [0.785, 9.257, 4.142], [5.837, 0.846, 8.475], [8.035, 5.936, 5.926], [7.098, 2.688, 5.647], [3.435, 4.863, 1.861], [6.791, 4.627, 3.076], [7.768, 0.194, 11.0], [1.105, 1.553, 4.759], [5.302, 5.207, 8.205], [2.182, 9.451, 8.883], [1.189, 4.656, 4.6]]}}, "run_times": ["melt and quench on the learned potential PET-MAD-S 1.6 (with VASP's single points, to correct its pressure), 6 runs (99 to 103 atoms): 2,482 to 4,704 s each on 16 vCPUs (AMD EPYC, Intel Xeon).", "r²SCAN+rVV10 relaxation in VASP, 6 runs (99 to 103 atoms): 1,110 to 4,622 s each on 16 vCPUs (AMD EPYC, Intel Xeon).", "r²SCAN response to a field in VASP, 4 runs (99 to 103 atoms): 3,238 to 3,873 s each on 16 vCPUs (AMD EPYC).", "r²SCAN+rVV10 force constants in VASP, 4 runs (99 to 103 atoms): 1,285 to 2,266 s each on 16 vCPUs (AMD EPYC).", "r²SCAN+rVV10 elastic constants in VASP, 6 runs (99 to 103 atoms): 2,692 to 4,790 s each on 16 vCPUs (AMD EPYC, Intel Xeon).", "HSE06 levels in VASP, 4 runs (99 to 103 atoms): 248 to 415 s each on 16 vCPUs (AMD EPYC, Intel Xeon).", "r²SCAN optical spectrum in VASP, 4 runs (99 to 103 atoms): 1,402 to 2,111 s each on 16 vCPUs (AMD EPYC, Intel Xeon)."]}